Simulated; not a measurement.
{"formula": "Sr2CuGaO3S", "space_group": "P4/nmm", "property": "effective masses", "method": {"name": "r²SCAN without spin–orbit coupling or phonons, as the bare bands' conductivity masses, averaged over each edge's carriers at 300 K", "program": "The DFT code and BoltzTraP2 26.3.1"}, "notes": ["A carrier's mass is the harmonic mean over directions.", "The distance to the next band is the least at one k-point, among the states within 0.1 eV of the edge.", "Values are capped at 50 mₑ. A heavier mass is only rough, and the interpolation's noise can make it far too light.", "The remaining notes are on the crystal's structure and ground state.", "r²SCAN puts Cu's and Ag's filled d levels too high, so such a compound's gap is typically 0.8 to 1.5 eV too narrow, and can close."], "caution": "Some of these results are doubtful; see the notes after them.", "structure": {"origin_choice": 2, "cell": {"a": 3.858, "c": 15.746}, "sites": [["Sr", "2c", 0.25, 0.25, 0.1843], ["Sr", "2c", 0.25, 0.25, 0.4134], ["Cu", "2a", 0.75, 0.25, 0], ["Ga", "2c", 0.25, 0.25, 0.6884], ["O", "2c", 0.25, 0.25, 0.5693], ["O", "4f", 0.75, 0.25, 0.2884], ["S", "2c", 0.25, 0.25, 0.9099]], "relaxed_in": "r²SCAN", "starting_structure": "a calculated one from the Materials Project"}, "values": {"electron_mass_mₑ": 0.32, "electron_masses_by_direction_mₑ": {"in the ab plane": 0.28, "along c": 0.47}, "electron_density_of_states_mass_mₑ": 0.32, "effective_density_of_conduction_states_at_300_K_per_cm3": 4.5e+18, "conduction_bottom_at": "Γ", "distance_to_the_next_conduction_band_eV": 0.48, "hole_mass_mₑ": 1.3, "hole_masses_by_direction_mₑ": {"in the ab plane": 0.87, "along c": "over 50"}, "hole_density_of_states_mass_mₑ": 3.5, "effective_density_of_valence_states_at_300_K_per_cm3": 1.6e+20, "valence_top_at": "Z", "distance_to_the_next_valence_band_eV": 0.0}, "ground_state": {"method": "r²SCAN", "program": "dft", "energy_above_hull_meV_per_atom": 15, "magnetic_order": "none"}, "notes_on_the_results": {"notes": ["The valence band comes within 0.02 eV of its top at Γ too.", "Holes, whose edge lies at Z: 0.87 mₑ in the ab plane and over 1200 along c, with a harmonic mean of 1.31. Their band comes within 0.02 eV of that edge at Γ, where the gap counts as direct. Their density-of-states mass, with all bands and valleys, is 3.46 mₑ. Two bands meet at the edge.", "The gap of these bands, 1.19 eV, is well under HSE06's with spin–orbit coupling, 2.05, so a light band's mass is probably too light."], "on_the_method": {"known_error": "These bands' gap is far from HSE06's, which our tests don't cover, and a light band's mass can then be off by a factor of two or more."}}, "run_times": {"this_property": ["r²SCAN single point with band energies, 2 runs (16 atoms, 36 k-points): 6 s (bands at 1 k-point) and 15 s (bands at 40 k-points) on 4 vCPUs (AMD EPYC).", "r²SCAN single point with band energies, 5 runs (16 atoms, 36 k-points): from 8 s (bands at 157 k-points) to 42 s (bands at 320 k-points) on 16 vCPUs, summing to 85 s.", "BoltzTraP2, band interpolation and Boltzmann transport (16 atoms, 4 bands, 353 irreducible k-points): 8 s on 4 vCPUs (AMD EPYC).", "Together these used 25 vCPU-minutes."]}}